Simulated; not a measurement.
{"formula": "Zr6VAs2", "space_group": "P-62m", "property": "relaxed structure and formation energy", "method": {"name": "r²SCAN", "program": "dft", "known_error": "On magnetic metals in our tests, it missed measured formation enthalpies by 0.08 eV per atom and volumes by 2% on average. Its competing phases and elements may have used any of our builds. Put on one zero, their energies agreed within 0.13 meV per atom in nine of ten, but about one magnetic run in fifty ended in another state."}, "notes": ["A learned potential took the relaxation's first steps, and DFT finished it. No distortion of lower symmetry was looked for, except any that an order of spins or orbitals brings, so the crystal may be unstable against one.", "The hull is built from a list of measured and predicted phases of these elements, in the same method. Most of those were relaxed by a learned potential and then loosely by DFT, which in a few left the potential's cell as it was.", "In our tests the cohesive energies of 22 transition metals missed by 0.4 eV per atom on average, and a compound carries its elements' errors in proportion.", "The states at the Fermi level are averaged over about 0.1 eV.", "A label such as Zr1 counts that element's sites, in the structure's order.", "The formation energy is relative to ω-Zr (lower in r²SCAN than its usual form), bcc V and black As (not its usual form).", "Our list of phases has no other structure of this formula, so none was compared."], "caution": "Some of these results are doubtful; see the notes after them.", "structure": {"cell": {"a": 7.455, "c": 3.739}, "sites": [["Zr", "3f", 0.4144, 0, 0], ["Zr", "3g", 0.7502, 0, 0.5], ["V", "1a", 0, 0, 0], ["As", "2d", "1/3", "2/3", 0.5]], "relaxed_in": "r²SCAN", "before_relaxation": {"source": "a calculated one from the Open Quantum Materials Database", "space_group": "P-62m", "cell": {"a": 7.505, "c": 3.691}, "sites": [["Zr", "3f", 0.4137, 0, 0], ["Zr", "3g", 0.7491, 0, 0.5], ["V", "1a", 0, 0, 0], ["As", "2d", "1/3", "2/3", 0.5]]}}, "values": {"formation_energy_eV_per_atom": -0.657, "energy_above_hull_meV_per_atom": 84, "cohesive_energy_eV_per_atom": 5.61, "band_gap_eV": 0.0, "states_at_fermi_level_per_eV_per_atom": 0.77, "unenhanced_sommerfeld_coefficient_mJ_per_K2_per_mol_of_atoms": 1.82, "density_g_per_cm3": 6.9, "volume_Å3_per_atom": 19.99, "magnetic_order": "antiferromagnetic", "kind_of_order_is_decided_in_this_method": false, "net_moment_μB_per_formula_unit": 0.0, "dimensions_of_bonding": 3, "is_polar": false, "nearest_neighbours_Å": {"Zr–V": 2.64, "Zr–As": 2.85}, "neighbours": {"Zr1": "4 As at 2.92 Å, 1 V at 3.09 Å and 8 Zr (2 at 3.12, 4 at 3.28 and 2 at 3.74 Å)", "Zr2": "2 V at 2.64 Å, 2 As at 2.85 Å and 10 Zr (8 at 3.12 to 3.28 and 2 at 3.74 Å)", "V": "9 Zr (6 at 2.64 and 3 at 3.09 Å)", "As": "9 Zr (3 at 2.85 and 6 at 2.92 Å)"}, "shortest_distances_of_other_pairs_Å": {"V–V": 3.74}, "lowest_mixture_of_other_formulas": [{"formula": "Zr3As", "space_group": "P4_2/n", "share_of_atoms": 0.889, "formation_energy_eV_per_atom": -0.834, "structure_is_from": "the Materials Project"}, {"formula": "V", "share_of_atoms": 0.111}], "energy_above_that_mixture_meV_per_atom": 84}, "notes_on_the_results": {"notes": ["Through its 4 As, Zr1 shares edges with 8 Zr, and corners with 16 Zr (Zr–As–Zr 69 to 140°). Through its 2 As, Zr2 shares edges with 2 Zr, and corners with 12 Zr (Zr–As–Zr 69 to 140°). That count leaves out V.", "The magnetic order is undecided, since the lowest states are too close to rank with confidence. DFT often gives a metal weak moments that the real one lacks, so this one's may not be real."]}, "run_times": {"relaxation_and_ground_state": ["The learned potential PET-OMat, first guess at the structure, which DFT may not use (9 atoms): 9 s on 4 vCPUs (AMD EPYC).", "r²SCAN single point, 14 runs (9 atoms): from 8 s (297 k-points, light settings) to 71 s (576 k-points, spin-polarised, light settings) on 4 vCPUs (AMD EPYC), summing to 7.3 min.", "r²SCAN single point, 7 runs (spin-polarised): from 22 s (18 atoms, 162 k-points, light settings) to 3.2 min (36 atoms, 144 k-points, light settings) on 16 vCPUs, summing to 8.3 min.", "r²SCAN relaxation, 4 runs (spin-polarised): from 19 s (9 atoms, 250 k-points, 6 steps) to 71 s (18 atoms, 5×5×5 k-mesh, 4 steps) on 16 vCPUs (AMD EPYC), summing to 2.6 min.", "r²SCAN single point with band energies (18 atoms, 384 k-points, bands at 115 k-points, spin-polarised): 2.4 min on 16 vCPUs (AMD EPYC).", "Together these used 4.0 vCPU-hours."]}}